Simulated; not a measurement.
{"property": "adsorption energy", "adsorbate": "SiMe3Cl", "adsorbate_name": "chlorotrimethylsilane", "adsorbate_formula": "C3H9ClSi", "surface": "bare anatase TiO₂(001)", "series": ["Adsorption of SiMe3Cl on bare TiO₂ and SrTiO₃, changing the form and face", "Adsorption of SiMe3Cl on anatase TiO₂(001), changing how the surface is ended"], "definition": "The energy of the slab with one adsorbate, less those of the relaxed clean slab and the free adsorbate, so that a negative one means binding. It has no zero-point, thermal or spin–orbit term.", "method": "Plane-wave PAW DFT, with a dipole correction and Gaussian smearing of 0.01 eV, extrapolated to none. r²SCAN+rVV10 relaxed the slabs at a cutoff of 570 eV with a shifted 2×2 mesh. rev-vdW-DF2, RPBE-D3, HSE06-D3 and ωB97M-V are self-consistent single points on those structures, at 510 eV (570 for ωB97M-V). D3 is the dftd3 library's, with zero damping for RPBE and Becke–Johnson damping for HSE06. The free adsorbate is in a box, at Γ, relaxed from a conformer that the learned potential OrbMol chose. The DFT code's cutoffs are the middle of a smooth edge, and its single points have its search for lower electronic states. The slab's runs have no spin, and that with the adsorbate was tested for a magnetic state.", "slab": "The slab was cut from the bulk crystal, with 4 trilayers, of which the lowest 2 are held. Its back is bare and relaxed. Its cell has 72 O and 36 Ti, and one adsorbate on one side, which is 0.78 per nm².", "search": "The learned potential PET-MAD with D3 and another learned potential proposed poses from 240 starts and 48 further moves. DFT took a few steps in 13 trials, and went on to relax 7. The search was for the whole molecule, and didn't look for its reactions, whose products may lie much lower. Starts were put in contact, so a barrier may lie between the gas and a structure here.", "known_errors": "Against 25 measured energies of small molecules on bare MgO, TiO₂ and ZnO, r²SCAN+rVV10 passed our check. It missed them by 0.12 eV on average (20% of their mean), always binding too strongly, and changes between like cases by 0.08 eV (23%). The other methods' errors in the energies were 9% in rev-vdW-DF2, 17% in RPBE-D3, 24% in HSE06-D3 and 19% in ωB97M-V. None of those adsorbates had Cl or Si, so this case counts as unchecked. In 76 adsorptions of molecules on silicon and, less often, its oxide and nitride, mostly weak ones, the mean differences from our values corrected to CCSD(T) were 8% (0.05 eV) for r²SCAN+rVV10, 10% for rev-vdW-DF2, 12% for ωB97M-V, 15% for RPBE-D3 and 17% for HSE06-D3. In 70 random cases, two searches that were at least as thorough as this one differed by over 0.05 eV in five (by up to 1.2 eV, or about 50%), and in a sixth only one of them found a minimum with the molecule whole. So a lower structure is missed in a few per cent or more. In 25 cases, 1.3 to 2 times the area moved the energy by 0.02 eV on average (1%), and 0.19 at most. In 27 cases on nine crystalline faces, a slab half as thick again moved it by 0.01 eV on average (1%) and 0.08 at most, but on rutile TiO₂(110) the thickness moved it by up to 0.3 eV (12%).", "notes": ["This slab is the plain cut, which leaves out any reconstruction of the real clean face. An adsorbate can open its strained Ti–O–Ti bridges.", "The energies here count from a higher, metastable form."], "adsorption_energy_eV": {"r²SCAN+rVV10": -0.75, "rev-vdW-DF2": -0.58, "RPBE-D3": -0.65, "HSE06-D3": -0.88, "ωB97M-V": -0.77}, "agreement": "The 5 functionals agree on the sign. They span 0.30 eV, or 40% of r²SCAN+rVV10's value.", "lower_product_from_another_start": {"about": "So in r²SCAN+rVV10 the whole adsorbate is at best metastable. The barrier to this wasn't calculated and may be high, and other products may lie lower.", "binding": "It is split into C3H9Si (bonded to the surface's O) and Cl (bonded to the surface's Ti). Within the adsorbate 1 Si–Cl bond opened. Within the slab 1 Ti–O bond opened.", "energy_from_the_same_zero_eV": {"r²SCAN+rVV10": -2.4, "rev-vdW-DF2": -2.08, "RPBE-D3": -2.03, "HSE06-D3": -2.65, "ωB97M-V": -2.38}}, "log10_of_the_desorption_rate_per_s": {"about": "Only an estimate, which takes the binding energy for the barrier. Its prefactor of 1e16 per second is assumed, and could be off by two or three powers of ten. Each 0.1 eV of error in the energy is about another, and r²SCAN+rVV10 mostly binds too strongly, so the true rate is probably higher, and may lie outside the range. A reaction may come first.", "150 °C": {"r²SCAN+rVV10": 7, "range_over_the_functionals": [6, 9]}, "300 °C": {"r²SCAN+rVV10": 9, "range_over_the_functionals": [8, 11]}}, "in_r²SCAN+rVV10": {"geometry": {"about": "A bond here is a distance within 0.4 Å of the sum of two covalent radii, or 0.3 Å with H.", "binding": "Its Cl is bonded to 1 Ti of the surface.", "bonds_to_the_surface": {"adsorbate Cl (which had bonds to 1 Si) to surface Ti (which had bonds to 5 O)": {"ang": [2.67], "bond_index_ICOBI": [0.26]}}, "height_of_its_lowest_Cl_over_the_outermost_O_ang": 2.18, "its_most_changed_bonds_free_and_adsorbed_ang": {"Si–Cl": [[2.081, 2.139]]}, "largest_move_in_the_slab_but_for_H_ang": {"O": 0.16}, "shortest_distance_to_its_periodic_images_ang": 6.64}, "parts_of_the_energy_eV": {"straining_the_slab": 0.13, "straining_the_adsorbate": 0.11, "joining_the_two_in_those_shapes": -0.99}, "rVV10's_term_within_the_whole_eV": -0.36, "bader_charges_e": {"net_on_the_adsorbate's_atoms": 0.04, "at_its_closest_bonds_before_and_after": {"adsorbate Cl (which had bonds to 1 Si)": [-0.81, -0.77], "surface Ti (which had bonds to 5 O)": [2.29, 2.3]}}, "dipole_of_the_free_adsorbate_debye": 2.26, "shift_of_the_vacuum_level_on_adsorption_eV": -0.61, "structure": {"about": "In Å, from the slab's nearest atom, with z along the outward normal.", "cell_ang": [[11.325, 0.0, 0.0], [0.0, 11.325, 0.0], [0.0, 0.0, 29.0]], "adsorbate": ["Si 3.73 -0.06 3.03", "C 5.38 -0.79 2.58", "H 5.39 -1.86 2.80", "H 5.60 -0.64 1.52", "H 6.18 -0.31 3.15", "C 2.26 -1.03 2.44", "H 2.52 -2.08 2.27", "H 1.46 -1.01 3.19", "H 1.85 -0.61 1.51", "C 3.62 0.29 4.85", "H 2.69 0.79 5.11", "H 3.66 -0.65 5.41", "H 4.45 0.91 5.19", "Cl 3.65 1.89 2.16"], "nearest_atoms_of_the_slab": ["O 0.00 0.00 0.00", "O 3.77 -0.11 -0.12", "O 7.53 0.00 -0.01", "Ti 3.76 1.60 -0.50", "O 5.66 -1.92 -0.94", "O 1.88 -1.92 -0.94", "O 3.77 3.87 -0.05", "O 3.76 -3.78 0.04", "Ti 3.76 -2.15 -0.60", "Ti -0.01 -2.12 -0.57", "Ti 7.55 -2.12 -0.57", "O 1.90 1.86 -0.90", "O 5.64 1.86 -0.90", "Ti 0.00 1.66 -0.57", "Ti 7.53 1.65 -0.57", "O -0.02 -3.77 -0.01"]}}, "orbital_levels_from_the_vacuum_eV": {"about": "A thin slab's edges differ from a thick crystal's, and may be those of either face. An empty level within 1.2 eV of the vacuum is left out.", "r²SCAN+rVV10": {"clean_slab_over_the_whole_zone": {"highest_filled": -6.82, "lowest_empty": -4.43}, "free_adsorbate": {"highest_filled": -7.3}, "clean_slab_on_the_mesh": {"highest_filled": -6.86, "lowest_empty": -4.22}, "with_the_adsorbate_on_the_mesh": {"highest_filled": -6.25, "lowest_empty": -3.61, "shares_of_those_on_the_adsorbate": [0.0, 0.0]}}, "HSE06": {"clean_slab_over_the_whole_zone": {"highest_filled": -7.5, "lowest_empty": -3.97}, "free_adsorbate": {"highest_filled": -7.95}, "clean_slab_on_the_mesh": {"highest_filled": -7.55, "lowest_empty": -3.75}, "with_the_adsorbate_on_the_mesh": {"highest_filled": -6.95, "lowest_empty": -3.16, "shares_of_those_on_the_adsorbate": [0.0, 0.0]}}}, "runs_below": "They are those on the slab with its adsorbate, and any that ran out of memory. The references' had like inputs, and are left out with their warnings. The first steps were stopped after six on purpose, which the DFT code can call a failure.", "run_times": ["relaxations with a learned potential, and not DFT (122 atoms): 34 s on one shared H100.", "search for poses with the learned potential PET-MAD-S 1.6.0 and D3 (122 atoms): 1,501 s on 16 vCPUs (AMD EPYC).", "r²SCAN+rVV10 first steps from several poses in the DFT code, 4 runs (122 atoms): 802 to 1,259 s each on 8 vCPUs (AMD EPYC, Intel Xeon).", "r²SCAN+rVV10 relaxation, 7 runs (122 atoms): 635 to 2,822 s each on 8 vCPUs (AMD EPYC, Intel Xeon).", "r²SCAN+rVV10 single point, 3 runs (122 atoms): 343 to 1,346 s each on 16 vCPUs (AMD EPYC, Intel Xeon).", "rev-vdW-DF2 and RPBE single points, 2 runs (122 atoms): 121 to 171 s each on 8 vCPUs (AMD EPYC, Intel Xeon).", "HSE06 single point, 2 runs (122 atoms): 1,234 to 1,748 s each on 16 vCPUs (AMD EPYC, Intel Xeon).", "run in the DFT code that needed more memory, 2 runs: 3,750 to 4,369 s each on 16 vCPUs (AMD EPYC, Intel Xeon).", "ωB97M-V single point, 2 runs (122 atoms): 1,836 to 2,172 s each on 32 vCPUs (AMD EPYC)."]}